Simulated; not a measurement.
{"formula": "SnC2O4", "space_group": "C2/c", "property": "infrared spectrum", "method": {"name": "r²SCAN+rVV10, from the harmonic vibrations at Γ and the Born charges, with the response to a field in r²SCAN", "program": "dft", "known_error": "In our tests of r²SCAN on 200 measured infrared and Raman lines of 41 crystals, half of the frequencies were within 1.6% and nine in ten within 7%, soft ones worst, but no intensity was compared with a measurement."}, "notes": ["By symmetry, the optical modes are 10Ag + 11Bg, seen in Raman spectra alone; and 9Au + 9Bu, seen in infrared spectra alone.", "Only a few kinds of bond are examined in naming a mode's motion, so it may also stretch others.", "The lines are at their harmonic, transverse frequencies. Stability away from Γ wasn't calculated. Intensities are areas, averaged over directions and for a mole of the formula as it's written. A relative one has the largest as 100, and is null where symmetry forbids the line. Brackets give the direction of the field that is absorbed. Only the main shares of the kinetic energy are given.", "The values leave out spin–orbit coupling.", "The remaining notes are on the crystal's structure and ground state.", "The gap in r²SCAN+rVV10 is typically 20 to 30% too narrow, by our tests."], "structure": {"cell": {"a": 10.261, "b": 5.421, "c": 8.166, "beta": 124.76}, "sites": [["Sn", "4e", 0, 0.1245, 0.25], ["C", "8f", 0.1975, 0.2979, 0.0327], ["O", "8f", 0.066, 0.1904, 0.9596], ["O", "8f", 0.2482, 0.4735, 0.152]], "relaxed_in": "r²SCAN+rVV10", "starting_structure": "a calculated one from the Materials Project"}, "values": {"infrared_active_lines": 18, "strongest_line_cm-1": 1612, "its_intensity_km_per_mol": 1712, "total_intensity_km_per_mol": 4617, "highest_polar_longitudinal_frequency_cm-1": 1720, "lines": [{"frequency_cm-1": 65, "symmetry": "Bg", "relative_intensity": null, "raman_active": true, "kinetic_energy": "Sn 90%"}, {"frequency_cm-1": 88, "symmetry": "Bu (⊥ b)", "relative_intensity": 5, "raman_active": false, "kinetic_energy": "O 53%, Sn 30%, C 17%", "motion": "shifts C₂O₄ groups"}, {"frequency_cm-1": 108, "symmetry": "Ag", "relative_intensity": null, "raman_active": true, "kinetic_energy": "O 51%, Sn 47%"}, {"frequency_cm-1": 112, "symmetry": "Bg", "relative_intensity": null, "raman_active": true, "kinetic_energy": "O 81%", "motion": "turns C₂O₄ groups"}, {"frequency_cm-1": 116, "symmetry": "Bu (⊥ b)", "relative_intensity": 9, "raman_active": false, "kinetic_energy": "O 45%, Sn 35%, C 20%", "motion": "shifts C₂O₄ groups"}, {"frequency_cm-1": 128, "symmetry": "Au (∥ b)", "relative_intensity": 0, "raman_active": false, "kinetic_energy": "O 74%, C 26%", "motion": "shifts C₂O₄ groups"}, {"frequency_cm-1": 139, "symmetry": "Bg", "relative_intensity": null, "raman_active": true, "kinetic_energy": "Sn 83%, O 15%"}, {"frequency_cm-1": 149, "symmetry": "Ag", "relative_intensity": null, "raman_active": true, "kinetic_energy": "O 56%, Sn 37%", "motion": "turns C₂O₄ groups"}, {"frequency_cm-1": 154, "symmetry": "Au (∥ b)", "relative_intensity": 0, "raman_active": false, "kinetic_energy": "O 76%"}, {"frequency_cm-1": 181, "symmetry": "Bg", "relative_intensity": null, "raman_active": true, "kinetic_energy": "O 88%", "motion": "turns C₂O₄ groups"}, {"frequency_cm-1": 207, "symmetry": "Bu (⊥ b)", "relative_intensity": 9, "raman_active": false, "kinetic_energy": "O 75%"}, {"frequency_cm-1": 210, "symmetry": "Au (∥ b)", "relative_intensity": 3, "raman_active": false, "kinetic_energy": "O 76%"}, {"frequency_cm-1": 220, "symmetry": "Bu (⊥ b)", "relative_intensity": 8, "raman_active": false, "kinetic_energy": "O 85%", "motion": "bends C₂O₄ groups"}, {"frequency_cm-1": 245, "symmetry": "Bg", "relative_intensity": null, "raman_active": true, "kinetic_energy": "O 90%", "motion": "turns C₂O₄ groups"}, {"frequency_cm-1": 245, "symmetry": "Ag", "relative_intensity": null, "raman_active": true, "kinetic_energy": "O 82%, Sn 16%", "motion": "turns C₂O₄ groups"}, {"frequency_cm-1": 271, "symmetry": "Ag", "relative_intensity": null, "raman_active": true, "kinetic_energy": "O 95%", "motion": "turns C₂O₄ groups"}, {"frequency_cm-1": 280, "symmetry": "Au (∥ b)", "relative_intensity": 7, "raman_active": false, "kinetic_energy": "O 55%, C 27%, Sn 18%", "motion": "shifts C₂O₄ groups"}, {"frequency_cm-1": 398, "symmetry": "Bu (⊥ b)", "relative_intensity": 4, "raman_active": false, "kinetic_energy": "O 94%", "motion": "bends C₂O₄ groups"}, {"frequency_cm-1": 418, "symmetry": "Au (∥ b)", "relative_intensity": 4, "raman_active": false, "kinetic_energy": "O 92%", "motion": "bends C₂O₄ groups"}, {"frequency_cm-1": 456, "symmetry": "Bu (⊥ b)", "relative_intensity": 6, "raman_active": false, "kinetic_energy": "C 73%, O 27%", "motion": "bends C₂O₄ groups"}, {"frequency_cm-1": 474, "symmetry": "Au (∥ b)", "relative_intensity": 2, "raman_active": false, "kinetic_energy": "C 64%, O 35%", "motion": "bends C₂O₄ groups"}, {"frequency_cm-1": 509, "symmetry": "Bg", "relative_intensity": null, "raman_active": true, "kinetic_energy": "O 90%", "motion": "bends C₂O₄ groups"}, {"frequency_cm-1": 511, "symmetry": "Ag", "relative_intensity": null, "raman_active": true, "kinetic_energy": "O 90%", "motion": "bends C₂O₄ groups"}, {"frequency_cm-1": 605, "symmetry": "Bg", "relative_intensity": null, "raman_active": true, "kinetic_energy": "O 82%, C 18%", "motion": "bends C₂O₄ groups"}, {"frequency_cm-1": 606, "symmetry": "Ag", "relative_intensity": null, "raman_active": true, "kinetic_energy": "O 82%, C 18%", "motion": "bends C₂O₄ groups"}, {"frequency_cm-1": 785, "symmetry": "Bu (⊥ b)", "relative_intensity": 12, "raman_active": false, "kinetic_energy": "O 75%, C 25%", "motion": "bends C₂O₄ groups"}, {"frequency_cm-1": 790, "symmetry": "Au (∥ b)", "relative_intensity": 0, "raman_active": false, "kinetic_energy": "O 75%, C 24%", "motion": "bends C₂O₄ groups"}, {"frequency_cm-1": 843, "symmetry": "Bg", "relative_intensity": null, "raman_active": true, "kinetic_energy": "C 89%", "motion": "bends C₂O₄ groups"}, {"frequency_cm-1": 843, "symmetry": "Ag", "relative_intensity": null, "raman_active": true, "kinetic_energy": "C 89%", "motion": "bends C₂O₄ groups"}, {"frequency_cm-1": 912, "symmetry": "Ag", "relative_intensity": null, "raman_active": true, "kinetic_energy": "O 73%, C 27%", "motion": "stretches C–C"}, {"frequency_cm-1": 913, "symmetry": "Bg", "relative_intensity": null, "raman_active": true, "kinetic_energy": "O 74%, C 26%", "motion": "stretches C–C"}, {"frequency_cm-1": 1339, "symmetry": "Bu (⊥ b)", "relative_intensity": 20, "raman_active": false, "kinetic_energy": "O 55%, C 45%", "motion": "stretches C–O symmetrically"}, {"frequency_cm-1": 1344, "symmetry": "Au (∥ b)", "relative_intensity": 0, "raman_active": false, "kinetic_energy": "O 55%, C 45%", "motion": "stretches C–O symmetrically"}, {"frequency_cm-1": 1463, "symmetry": "Ag", "relative_intensity": null, "raman_active": true, "kinetic_energy": "C 66%, O 34%", "motion": "stretches C–O symmetrically"}, {"frequency_cm-1": 1464, "symmetry": "Bg", "relative_intensity": null, "raman_active": true, "kinetic_energy": "C 66%, O 34%", "motion": "stretches C–O symmetrically"}, {"frequency_cm-1": 1612, "symmetry": "Bu (⊥ b)", "relative_intensity": 100, "raman_active": false, "kinetic_energy": "C 70%, O 30%", "motion": "stretches C–O antisymmetrically"}, {"frequency_cm-1": 1634, "symmetry": "Bg", "relative_intensity": null, "raman_active": true, "kinetic_energy": "C 76%, O 24%", "motion": "stretches C–O antisymmetrically"}, {"frequency_cm-1": 1635, "symmetry": "Ag", "relative_intensity": null, "raman_active": true, "kinetic_energy": "C 75%, O 25%", "motion": "stretches C–O antisymmetrically"}, {"frequency_cm-1": 1653, "symmetry": "Au (∥ b)", "relative_intensity": 78, "raman_active": false, "kinetic_energy": "C 69%, O 31%", "motion": "stretches C–O antisymmetrically"}]}, "ground_state": {"method": "r²SCAN+rVV10", "program": "dft", "energy_above_hull_meV_per_atom": 170, "magnetic_order": "none"}, "notes_on_the_results": {"notes": ["The Born charges, as means over directions and each element's atoms, are 3.08 for Sn, 1.60 for C and −1.57 for O. A line's dipole needn't follow from the mean Born charges, since their principal values run from 0.68 to 3.24 for C and from −2.88 to −0.66 for O."]}, "run_times": {"this_property": ["r²SCAN+rVV10 finite-difference Γ-point phonons with their ground state (14 atoms, 72 k-points): 53 s on 16 vCPUs (AMD EPYC).", "r²SCAN DFPT permittivity and Born charges with their ground state (14 atoms, 72 k-points, further k-points of its own for the field's response): 10 s on 16 vCPUs (AMD EPYC).", "Together these used 17 vCPU-minutes."]}}